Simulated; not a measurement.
{"formula": "SrCa3Ag", "space_group": "P2_1/m", "property": "Bader charges", "method": {"name": "r²SCAN, with Bader's analysis of the density", "program": "our DFT code", "known_error": "In our tests on over 100 crystals, our DFT code's and VASP's mean charges of an element differed by 0.01 e in the median, and by about 0.3 e at most, in perchlorates, where our DFT code's match a calculation with all the electrons."}, "notes": ["Sites are numbered by element in the order of the structure's list, and are given only where an element's atoms differ by 0.05 e or more.", "A Bader charge is not an oxidation state: in a salt it's usually smaller, and in an alloy it also counts how the atoms share the space.", "Our own script averages the atoms' charges, and gives any maximum of the density on a bond between two like atoms of a non-metal or metalloid to those atoms.", "Electrons between the atoms, as in an electride, count as an atom's unless the density has a maximum there."], "caution": "The crystal's structure or ground state is in some doubt; see the notes after the results.", "values": {"mean_charges_e": {"Sr": 0.93, "Ca": 0.66, "Ag": -2.9}, "charges_of_unlike_sites_e": {"Ca1": 0.94, "Ca2": 0.52}, "mean_basin_volumes_Å3": {"Sr": 32.8, "Ca": 32.6, "Ag": 66.9}}, "structure": {"cell": {"a": 6.298, "b": 7.909, "c": 8.044, "beta": 99.72}, "sites": [["Sr", "2e", 0.0192, 0.25, 0.0849], ["Ca", "2e", 0.9063, 0.25, 0.5744], ["Ca", "4f", 0.4565, 0.0136, 0.7555], ["Ag", "2e", 0.3505, 0.25, 0.4522]], "relaxed_in": "r²SCAN", "starting_structure": "a calculated one from the Alexandria database"}, "ground_state": {"method": "r²SCAN", "program": "our DFT code", "energy_above_hull_meV_per_atom": 53, "magnetic_order": "none"}, "notes_on_the_results": {"notes": ["The remaining notes are on the crystal's structure and ground state.", "Another structure of this formula, one from Alexandria in space group Cm, lies 31 meV per atom below the crystal.", "No moments are counted, by the atomic spheres and the net moment, but the run that gives the ground state's energy is spin-polarised, which the real crystal may not be. Its spin density's absolute value adds up to 0.05 μB per atom. Other results here may be for a state without spin."]}, "run_times": {"this_property": ["Our DFT code, r²SCAN single point with Bader charges (10 atoms, 224 k-points, spin-polarised): 2.3 min on 16 vCPUs (Intel Xeon)."]}}